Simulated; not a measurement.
{"formula": "NaRu(PO4)2", "space_group": "R-3", "property": "Bader charges", "method": {"name": "r²SCAN, with Bader's analysis of the density", "program": "our DFT code", "known_error": "In our tests on over 100 crystals, our DFT code's and VASP's mean charges of an element differed by 0.01 e in the median, and by about 0.3 e at most, in perchlorates, where our DFT code's match a calculation with all the electrons."}, "notes": ["Sites are numbered by element in the order of the structure's list, and are given only where an element's atoms differ by 0.05 e or more.", "A Bader charge is not an oxidation state: in a salt it's usually smaller, and in an alloy it also counts how the atoms share the space.", "Our own script averages the atoms' charges, and gives any maximum of the density on a bond between two like atoms of a non-metal or metalloid to those atoms.", "The remaining notes are on the crystal's structure and ground state.", "r²SCAN can choose the wrong magnetic order, or give one to a crystal that really has none."], "caution": "The crystal's structure or ground state is in some doubt; see the notes after the results.", "structure": {"cell": {"a": 4.735, "c": 23.452}, "sites": [["Na", "3a", 0, 0, 0], ["Ru", "3b", 0, 0, 0.5], ["P", "6c", 0, 0, 0.2397], ["O", "6c", 0, 0, 0.3029], ["O", "18f", 0.015, 0.374, 0.8818]], "relaxed_in": "r²SCAN", "starting_structure": "a calculated one, made by putting other elements into a structure from the Materials Project or the Crystallography Open Database and relaxing it with the learned potential PET-OMat"}, "values": {"mean_charges_e": {"Na": 0.94, "Ru": 2.28, "P": 3.86, "O": -1.37}, "charges_of_unlike_sites_e": {"O1": -1.5, "O2": -1.32}, "mean_basin_volumes_Å3": {"Na": 11.3, "Ru": 9.6, "P": 2.9, "O": 15.6}}, "ground_state": {"method": "r²SCAN", "program": "our DFT code", "energy_above_hull_meV_per_atom": 53, "magnetic_order": "antiferromagnetic"}, "notes_on_the_results": {"notes": ["The remaining notes are on the crystal's structure and ground state.", "A non-collinear magnetic order, of which none was calculated, is likely to be lower.", "Without a U, the gap in r²SCAN of a compound with moments on an open d shell can be several times too narrow.", "The ground state leaves out spin–orbit coupling, which is strong on Ru, and can change or remove the moments, and with them the order and any gap."]}, "run_times": {"this_property": ["Our DFT code, r²SCAN single point with Bader charges (24 atoms, 128 k-points, spin-polarised): 63 s on 16 vCPUs (Intel Xeon)."]}}